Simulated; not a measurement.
{"formula": "MgFe3Ru3P4", "space_group": "P-6m2", "property": "Mössbauer parameters", "of": {"nucleus": "99Ru"}, "method": {"name": "r²SCAN", "program": "dft", "known_error": "In our tests its isomer shifts missed 11 measured ones by 0.06 mm/s on average, of a range of 1.9."}, "notes": ["The parameters are for atoms at rest. Velocities are for the γ ray of 89.4 keV. The coupling is eQVzz, for the excited level's tabulated quadrupole moment Q of +231 mb (Stone, IAEA, INDC(NDS)-0833, 2021).", "The hyperfine field rests on the calculated magnetic order, leaves out its orbital and dipolar parts, which can be as large, and isn't given as a value. In our tests on two oxides, with parallel spins, it was 0.9 and 2.9 times the measured one.", "The isomer shift is against Ru metal, from the density at the nucleus by a straight line that is fitted to the measured shifts of 11 sites. Four of those are complex ions, which we calculated in salts of our own choice. We haven't compared this nucleus's calculated couplings with measured ones.", "The gradients are those of the magnetic state, whose order, uneven filling of the orbitals or slight distortion can give a site a gradient or an asymmetry that the structure's symmetry forbids.", "Where the asymmetry is near 1, the signs and Vzz's axis say little.", "A range runs over a site's atoms, which the magnetic state makes differ.", "The remaining notes are on the crystal's structure and ground state.", "r²SCAN puts the magnetic metals Cr, Fe and Co too low in energy beside many of their compounds, so one that has been made can seem unstable, most of all where that element is among its competing phases.", "r²SCAN can give a metal moments that are too large, or that the real one lacks, and can choose the wrong order."], "structure": {"cell": {"a": 7.034, "c": 3.345}, "sites": [["Mg", "1a", 0, 0, 0], ["Fe", "3j", 0.547, 0.453, 0], ["Ru", "3k", 0.1972, 0.8028, 0.5], ["P", "1c", "1/3", "2/3", 0], ["P", "3k", 0.8192, 0.1808, 0.5]], "relaxed_in": "r²SCAN", "starting_structure": "a calculated one from the Open Quantum Materials Database"}, "values": {"sites": {"Ru": {"isomer_shift_mm_per_s": -0.46, "quadrupole_coupling_mm_per_s": {"from": 0.43, "to": 0.48}, "Vzz_1e21_V_per_m2": {"from": 5.57, "to": 6.14}, "asymmetry": {"from": 0.75, "to": 0.85}, "Vzz_axis": "along c", "contact_hyperfine_field_T": null}}}, "ground_state": {"method": "r²SCAN", "program": "dft", "energy_above_hull_meV_per_atom": 17, "magnetic_order": "antiferromagnetic"}, "notes_on_the_results": {"notes": ["At Ru the calculation gives a contact hyperfine field of size 1.6 to 11.8 T.", "By Löwdin's projections, Ru's d orbitals hold 7.62 electrons, and dxy + dx²−y² − (dxz + dyz)/2 − dz² is −0.05, with z along the axis of Vzz. These counts move charge from anions to cations, so they compare only between sites with like neighbours, and to about 0.03 electron. A positive imbalance makes Vzz more positive, but uneven p orbitals, which aren't counted, often outweigh it."]}, "run_times": {"this_property": ["r²SCAN single point with electric field gradients, 2 runs (22 atoms, spin-polarised): 80 s (300 k-points) and 2.5 min (672 k-points) on 16 vCPUs (AMD EPYC).", "r²SCAN single point (22 atoms, 384 k-points, spin-polarised): 2.6 min on 16 vCPUs (AMD EPYC).", "Together these used 1.7 vCPU-hours."]}}